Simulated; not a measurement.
{"formula": "Sr2Fe3O3S2", "space_group": "Pbam", "property": "relaxed structure and formation energy", "method": {"name": "r²SCAN", "program": "dft", "known_error": "On compounds other than oxides and halides in our tests, it missed measured formation enthalpies by 0.06 eV per atom and volumes by 1.6% on average. Its competing phases and elements may have used one too. Put on one zero, their energies agreed within 0.13 meV per atom in nine of ten, but about one magnetic run in fifty ended in another state."}, "notes": ["A learned potential took the relaxation's first steps, and DFT finished it. No distortion of lower symmetry was looked for, except any that an order of spins or orbitals brings, so the crystal may be unstable against one.", "The hull is built from a list of measured and predicted phases of these elements, in the same method. Most of those were relaxed by a learned potential and then loosely by DFT, which in a few left the potential's cell as it was.", "In our tests the cohesive energies of 22 transition metals missed by 0.4 eV per atom on average, and a compound carries its elements' errors in proportion.", "A label such as Fe1 counts that element's sites, in the structure's order.", "Our list of phases has no other structure of this formula, so none was compared.", "Its gap is called direct or indirect in the zone of the magnetic cell, which is twice as large as the crystal's primitive cell and folds its bands.", "r²SCAN can choose the wrong magnetic order, or give one to a crystal that really has none.", "r²SCAN puts the magnetic metals Cr, Fe and Co too low in energy beside many of their compounds, so this crystal's energy above the hull may be too high."], "caution": "Some of these results are doubtful; see the notes after them.", "values": {"formation_energy_eV_per_atom": -1.772, "energy_above_hull_meV_per_atom": 74, "cohesive_energy_eV_per_atom": 4.97, "band_gap_eV": 0.79, "gap_is_direct": false, "least_direct_gap_eV": 0.81, "density_g_per_cm3": 5.08, "volume_Å3_per_atom": 14.86, "magnetic_order": "antiferromagnetic", "kind_of_order_is_decided_in_this_method": true, "net_moment_μB_per_formula_unit": 0.0, "dimensions_of_bonding": 3, "is_polar": false, "nearest_neighbours_Å": {"Fe–O": 1.97, "Sr–O": 2.61, "Fe–S": 2.63}, "neighbours": {"Sr": "5 O at 2.61 to 2.82 Å and 4 S (2 at 3.04 and 2 at 3.07 Å)", "Fe1": "2 O at 1.99 Å (180° apart), 4 S at 2.63 Å and 4 Fe at 2.88 Å [FeO₂S₄ octahedron, angles 84 to 96°]", "Fe2": "3 O (2 at 1.97 and 1 at 2.07 Å), 3 S (1 at 2.69, 1 at 2.77 and 1 at 2.81 Å) and 2 Fe at 2.88 Å [FeO₃S₃ octahedron, uneven bonds, angles 80 to 99°]", "O1": "2 Fe at 2.07 Å (180° apart) and 4 Sr at 2.61 Å", "O2": "3 Fe (2 at 1.97 and 1 at 1.99 Å) and 3 Sr (1 at 2.71, 1 at 2.81 and 1 at 2.82 Å)", "S": "5 Fe at 2.63 to 2.81 Å and 4 Sr (2 at 3.04 and 2 at 3.07 Å)"}, "shortest_distances_of_other_pairs_Å": {"Sr–Fe": 3.32, "Sr–Sr": 3.43}, "lowest_mixture_of_other_formulas": [{"formula": "Fe3O4", "space_group": "Fd-3m", "share_of_atoms": 0.525, "formation_energy_eV_per_atom": -1.639, "structure_is_from": "the Materials Project"}, {"formula": "SrS", "space_group": "Fm-3m", "share_of_atoms": 0.4, "formation_energy_eV_per_atom": -2.464, "structure_is_from": "the Materials Project"}, {"formula": "Fe", "share_of_atoms": 0.075}], "energy_above_that_mixture_meV_per_atom": 74}, "structure": {"cell": {"a": 7.653, "b": 9.904, "c": 3.922}, "sites": [["Sr", "4g", 0.0909, 0.3417, 0], ["Fe", "2a", 0, 0, 0], ["Fe", "4h", 0.2469, 0.5851, 0.5], ["O", "2d", 0, 0.5, 0.5], ["O", "4g", 0.2325, 0.091, 0], ["S", "4h", 0.1008, 0.8404, 0.5]], "relaxed_in": "r²SCAN", "before_relaxation": {"source": "a calculated one from the Open Quantum Materials Database", "space_group": "Pbam", "cell": {"a": 7.726, "b": 9.89, "c": 3.991}, "sites": [["Sr", "4g", 0.0944, 0.3446, 0], ["Fe", "2a", 0, 0, 0], ["Fe", "4h", 0.2419, 0.5937, 0.5], ["O", "2d", 0, 0.5, 0.5], ["O", "4g", 0.234, 0.0933, 0], ["S", "4h", 0.0978, 0.8412, 0.5]]}}, "notes_on_the_results": {"notes": ["Through its 5 O and 4 S, Sr shares faces with 5 Sr and 8 Fe, and corners with 8 Sr and 9 Fe. Through its 2 O and 4 S, Fe1 shares faces with 4 Sr and 4 Fe, edges with 2 Fe, and corners with 10 Sr and 4 Fe (Fe–S–Fe 132°). Through its 3 O and 3 S, Fe2 shares faces with 6 Sr and 2 Fe, an edge with 1 Fe, and corners with 4 Sr and 9 Fe (Fe–O/S–Fe 129 to 180°).", "The formation energy is relative to fcc Sr (ferromagnetic in r²SCAN, unlike the real metal; the moments lower that metal by about 8 meV per Sr atom), ferromagnetic bcc Fe, O₂ molecules and orthorhombic S₈.", "In its magnetic order, a distortion shifts atoms by up to 0.08 Å, which is averaged out in the structure that is given. Before that averaging, Fe2 has 3 O (1 at 1.94, 1 at 2.00 and 1 at 2.07 Å).", "Without a U, the gap in r²SCAN of a compound with moments on an open d shell can be several times too narrow."]}, "run_times": {"relaxation_and_ground_state": ["r²SCAN single point, 2 runs (20 atoms): 18 s (144 k-points, light settings) and 24 s (36 k-points, spin-polarised) on 4 vCPUs (AMD EPYC).", "r²SCAN single point, 37 runs (spin-polarised): from 13 s (20 atoms, 144 k-points, light settings) to 61 s (40 atoms, 96 k-points, light settings) on 16 vCPUs (AMD EPYC), summing to 18 min.", "r²SCAN relaxation, 4 runs (spin-polarised): from 17 s (20 atoms, 120 k-points, 2 steps) to 84 s (40 atoms, 32 k-points, 10 steps) on 16 vCPUs (AMD EPYC), summing to 3.2 min.", "r²SCAN single point, 5 runs (20 atoms, spin-polarised, light settings): from 25 s (168 k-points) to 50 s (144 k-points) on 16 vCPUs (AMD EPYC), summing to 3.1 min.", "r²SCAN single point with band energies, 2 runs (40 atoms, 60 k-points, spin-polarised): 55 s (bands at 15 k-points) and 2.5 min (bands at 91 k-points) on 16 vCPUs (AMD EPYC).", "Together these used 7.5 vCPU-hours."]}}